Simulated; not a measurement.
{"formula": "Hf2Ni2Pd2InAl", "space_group": "P-4m2", "property": "electric field gradients and quadrupole couplings", "method": {"name": "r²SCAN", "program": "our DFT code", "known_error": "In our tests on 74 crystals, 83 quadrupole couplings of various elements lay typically 10% from the measured ones, and within 25% four times in five, though small ones can be far off."}, "notes": ["The gradients are for atoms at rest. Vzz is the tensor's principal value of largest size. A coupling is the size of eQVzz/h, for the isotope's tabulated quadrupole moment Q (Stone, IAEA, INDC(NDS)-0833, 2021). A site's number counts its element's sites in the structure's order.", "Spin–orbit coupling is left out, which can move the gradients at and beside Hf and In. In our tests it moved some heavy elements' by next to nothing, and Bi's in Bi₂Se₃ by over half.", "The gradient at Pd is what is left of large parts that cancel. In our repeats of gradients over 0.3 × 10²¹ V/m² that passed our other checks, our DFT code's and VASP's sizes differed by over a quarter at 3 of 36 sites of Pd and 12 of 55 of Pt.", "The gradient at Ni is less sure than the known error says. In our repeats of gradients over 0.3 × 10²¹ V/m² that passed our other checks, our DFT code's and VASP's sizes differed by over a quarter at 17 of 48 sites of Ni and 12 of 44 of Ir, against 4% of all others."], "caution": "Some of these results are doubtful; see the notes after them.", "values": {"sites": {"Hf1": {"Vzz_1e21_V_per_m2": -3.98, "asymmetry": 0.0, "isotope": "177Hf", "quadrupole_coupling_size_MHz": 324, "highest_NQR_line_MHz": 69.4}, "Hf2": {"Vzz_1e21_V_per_m2": 6.83, "asymmetry": 0.0, "isotope": "177Hf", "quadrupole_coupling_size_MHz": 557, "highest_NQR_line_MHz": 119}, "Ni": {"Vzz_1e21_V_per_m2": -0.52, "asymmetry": 0.0, "isotope": "61Ni", "quadrupole_coupling_size_MHz": 2.02, "highest_NQR_line_MHz": 1.01}, "Pd": {"Vzz_1e21_V_per_m2": 1.39, "asymmetry": 0.14, "isotope": "105Pd", "quadrupole_coupling_size_MHz": 22.2, "highest_NQR_line_MHz": 6.62}, "In": {"Vzz_1e21_V_per_m2": 0.0}, "Al": {"Vzz_1e21_V_per_m2": 0.23, "asymmetry": 0.0, "Vzz_axis": "along c", "isotope": "27Al", "quadrupole_coupling_size_MHz": 0.832, "highest_NQR_line_MHz": 0.249}}}, "structure": {"cell": {"a": 4.447, "c": 6.378}, "sites": [["Hf", "1a", 0, 0, 0], ["Hf", "1c", 0.5, 0.5, 0.5], ["Ni", "2g", 0, 0.5, 0.2653], ["Pd", "2g", 0, 0.5, 0.7343], ["In", "1b", 0.5, 0.5, 0], ["Al", "1d", 0, 0, 0.5]], "relaxed_in": "r²SCAN", "starting_structure": "a calculated one from the Open Quantum Materials Database"}, "ground_state": {"method": "r²SCAN", "program": "our DFT code", "energy_above_hull_meV_per_atom": 68, "magnetic_order": "none"}, "notes_on_the_results": {"notes": ["By Löwdin's projections, Al's p orbital along the axis of Vzz holds 0.88 electrons, and the two across it 0.88 each on average. These counts move charge from anions to cations, so they compare only between sites with like neighbours, and to about 0.03 electron. In our tests an imbalance of under 0.2 electron followed the gradient poorly.", "At In, Vzz is under 0.005 in size, and is counted as zero.", "At Hf1, Hf2, Ni and Pd, a coarser mesh of k-points may change the gradient by up to a quarter, or by 0.04 × 10²¹ V/m² where it is small."]}, "run_times": {"this_property": ["Our DFT code, r²SCAN single point with electric field gradients (8 atoms, 2,916 k-points): 33 s on 16 vCPUs (AMD EPYC).", "Our DFT code, r²SCAN single point with electric field gradients (8 atoms, 1,372 k-points): 63 s on 4 vCPUs (AMD EPYC).", "Our DFT code, r²SCAN single point (8 atoms, 720 k-points): 49 s on 4 vCPUs (AMD EPYC).", "Together these used 16 vCPU-minutes."]}}